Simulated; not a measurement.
{"material": "amorphous AlLaO₃ on Ga₂AsSb", "family": "amorphous insulators on silicon, germanium and other cubic channels", "design": {"channel": "Ga2AsSb", "host": "La", "guest": "Al", "share": 0.5, "nitrogen": 0}, "what": "one cell of amorphous AlLaO₃", "formula": "Al21La21O63", "method": "Quenched from the melt with the learned potential PET-MAD, which also gave the vibrations, and relaxed with its cell in r²SCAN (our DFT code). The gap with vibrations is from one snapshot, so its difference from the gap at rest is noisy. A gap is at Γ. It passes over one filled level for every 20 anions, and up to as many empty ones that are spread over fewer than ten atoms. The optical permittivity is from r²SCAN in VASP.", "check_against_measurements": {"summary": "This method failed its check, against internal photoemission from one group on 12 channels and photoemission from seven groups on silicon. Between channels, a change in the insulator's conduction edge over the channel's valence edge was 0.68 eV off (root mean square), where 0.5 was allowed and predicting no change gives 0.70. A change of insulator was 0.69 eV off for electrons, against 0.64, and 0.87 for holes, against 0.92. Without silica, both were about twice as far off as predicting no change. Against internal photoemission, the conduction edges of insulators other than silica lay 0.5 eV too low on silicon, on average, and 0.5 eV too high on germanium. Barriers for holes were 0.7 eV too high on average, and Al₂O₃'s and HfO₂'s on silicon 0.9 to 2.3 eV too high. Nine of the alloy channels weren't compared, SiGe among them. The channel's gap, which the barrier for electrons subtracts, is unchecked, as are the density, the permittivity and the bonds.", "properties": {}}, "caveats": ["By our own rule, a cell is partly crystallised if its cations' strongest Bragg peak is over half a perfect crystal's. Glassy ones have 0.15 to 0.4 of it, and some lie between.", "The hybrid's gaps of these glasses can miss those of real films by about 2 eV either way. Silica's is 9.9 eV against a measured 8.9 (Afanas'ev and Stesmans, 2000)."], "quench_ps": 14.1, "partly_crystallised": false, "density_g_cm3": 4.968, "optical_permittivity_zz": 3.497, "gap_ev": {"r2scan": 4.276, "hse06": 5.315, "dielectric_dependent_pbe0": 6.381, "dielectric_dependent_pbe0_with_vibrations": 5.979}, "cations": {"Al": {"anions_around": 4.19, "median_bond_angstrom": 1.775}, "La": {"anions_around": 6.952, "median_bond_angstrom": 2.503}}, "largest_force_left_ev_angstrom": 0.015, "structure_from_learned_potential": {"lattice_angstrom": [[11.495, 0.0, 0.0], [0.0, 11.495, 0.0], [0.0, 0.0, 11.495]], "sites_fractional": [["Al", 0.8689, 0.9937, 0.2099], ["O", 0.1736, 0.7938, 0.5725], ["O", 0.8544, 0.3569, 0.2361], ["Al", 0.2963, 0.8699, 0.6091], ["La", 0.7949, 0.1592, 0.7542], ["O", 0.1408, 0.1904, 0.1671], ["O", 0.9499, 0.131, 0.9196], ["La", 0.9228, 0.2529, 0.4367], ["O", 0.8163, 0.4859, 0.9105], ["O", 0.1544, 0.0212, 0.9031], ["O", 0.6043, 0.3894, 0.2436], ["O", 0.5017, 0.1562, 0.5406], ["O", 0.8194, 0.9339, 0.3463], ["O", 0.2772, 0.1747, 0.3969], ["La", 0.8357, 0.6778, 0.0548], ["Al", 0.2572, 0.283, 0.1316], ["La", 0.4202, 0.3356, 0.8496], ["O", 0.9343, 0.3288, 0.7493], ["Al", 0.1028, 0.0592, 0.2453], ["La", 0.4071, 0.4989, 0.303], ["O", 0.528, 0.6169, 0.1797], ["Al", 0.1689, 0.6596, 0.4958], ["Al", 0.1914, 0.0886, 0.4874], ["La", 0.8675, 0.6, 0.6441], ["O", 0.5933, 0.4212, 0.976], ["O", 0.5352, 0.8478, 0.2917], ["O", 0.4288, 0.8121, 0.5743], ["La", 0.6554, 0.0328, 0.4448], ["O", 0.0765, 0.571, 0.5882], ["O", 0.7797, 0.4288, 0.4414], ["O", 0.6687, 0.3212, 0.7538], ["O", 0.2245, 0.9674, 0.2146], ["Al", 0.4167, 0.092, 0.6452], ["Al", 0.4186, 0.21, 0.3502], ["O", 0.2857, 0.8844, 0.7627], ["La", 0.6036, 0.3463, 0.5486], ["O", 0.951, 0.1192, 0.2783], ["O", 0.7844, 0.7445, 0.8163], ["O", 0.1127, 0.1849, 0.5783], ["La", 0.9719, 0.5487, 0.3262], ["Al", 0.7274, 0.9811, 0.0334], ["O", 0.6514, 0.5536, 0.7473], ["Al", 0.6843, 0.4385, 0.8484], ["Al", 0.0166, 0.001, 0.9685], ["La", 0.9493, 0.2432, 0.1046], ["La", 0.1735, 0.7773, 0.1886], ["O", 0.3267, 0.1426, 0.7628], ["Al", 0.6506, 0.6834, 0.8272], ["O", 0.3264, 0.6874, 0.2876], ["O", 0.4063, 0.9786, 0.9371], ["La", 0.6737, 0.7188, 0.3819], ["La", 0.2315, 0.3562, 0.517], ["Al", 0.7378, 0.4422, 0.2905], ["Al", 0.5371, 0.5529, 0.0389], ["O", 0.0612, 0.3876, 0.4121], ["O", 0.396, 0.5492, 0.9773], ["O", 0.5386, 0.1226, 0.3039], ["O", 0.9536, 0.8817, 0.8974], ["O", 0.0974, 0.0058, 0.4023], ["O", 0.0357, 0.3721, 0.9662], ["O", 0.8, 0.8727, 0.1121], ["O", 0.4395, 0.404, 0.6614], ["O", 0.6221, 0.6627, 0.9735], ["O", 0.7544, 0.1847, 0.5406], ["O", 0.0297, 0.5592, 0.8155], ["O", 0.5377, 0.7622, 0.7678], ["O", 0.6605, 0.8584, 0.5547], ["O", 0.786, 0.0986, 0.1184], ["La", 0.1814, 0.5142, 0.0132], ["O", 0.392, 0.2346, 0.1892], ["O", 0.3015, 0.0156, 0.5679], ["La", 0.11, 0.7767, 0.8006], ["La", 0.4428, 0.6007, 0.6231], ["O", 0.0102, 0.9802, 0.1251], ["O", 0.382, 0.8113, 0.1053], ["La", 0.96, 0.8715, 0.4933], ["O", 0.2867, 0.5612, 0.4904], ["O", 0.2655, 0.3027, 0.9774], ["O", 0.7082, 0.9917, 0.8795], ["O", 0.5188, 0.0022, 0.7252], ["O", 0.5414, 0.187, 0.9173], ["O", 0.2597, 0.6272, 0.7585], ["O", 0.1894, 0.7259, 0.9822], ["Al", 0.4508, 0.7436, 0.2209], ["Al", 0.1491, 0.5296, 0.7182], ["O", 0.8601, 0.6849, 0.4709], ["O", 0.777, 0.5875, 0.241], ["La", 0.3836, 0.7527, 0.9188], ["O", 0.5823, 0.0121, 0.0579], ["Al", 0.2935, 0.0143, 0.8459], ["O", 0.8639, 0.9882, 0.6741], ["Al", 0.9481, 0.433, 0.86], ["Al", 0.8581, 0.8725, 0.774], ["La", 0.6027, 0.2361, 0.1162], ["Al", 0.5483, 0.0351, 0.8977], ["O", 0.4289, 0.3434, 0.4217], ["O", 0.013, 0.6231, 0.1331], ["O", 0.1985, 0.3881, 0.7272], ["O", 0.0889, 0.7071, 0.3741], ["Al", 0.548, 0.865, 0.6552], ["O", 0.9496, 0.7791, 0.6782], ["O", 0.2374, 0.4279, 0.1841], ["La", 0.4145, 0.001, 0.1682], ["La", 0.112, 0.2235, 0.8046], ["O", 0.555, 0.5742, 0.4579]]}, "structure_after_r2scan": {"lattice_angstrom": [[11.801, 0.167, 0.053], [0.167, 11.934, -0.246], [0.053, -0.246, 10.668]], "sites_fractional": [["Al", 0.8898, 0.0448, 0.2252], ["O", 0.1724, 0.7938, 0.5636], ["O", 0.8063, 0.3227, 0.2123], ["Al", 0.2895, 0.863, 0.6153], ["La", 0.7856, 0.1628, 0.7929], ["O", 0.1635, 0.2178, 0.1671], ["O", 0.9419, 0.1674, 0.9421], ["La", 0.9205, 0.2638, 0.4787], ["O", 0.8238, 0.4569, 0.9211], ["O", 0.145, 0.0621, 0.9042], ["O", 0.6018, 0.39, 0.2959], ["O", 0.5, 0.1493, 0.5645], ["O", 0.844, 0.9837, 0.3632], ["O", 0.3115, 0.146, 0.3822], ["La", 0.8429, 0.6462, 0.0492], ["Al", 0.2859, 0.2859, 0.1122], ["La", 0.4591, 0.2933, 0.8698], ["O", 0.9304, 0.3103, 0.715], ["Al", 0.1162, 0.0855, 0.2218], ["La", 0.4223, 0.4924, 0.3246], ["O", 0.5051, 0.6293, 0.1994], ["Al", 0.1897, 0.6744, 0.4508], ["Al", 0.2103, 0.0746, 0.4687], ["La", 0.8445, 0.626, 0.6292], ["O", 0.5841, 0.4282, 0.9947], ["O", 0.5168, 0.8442, 0.3234], ["O", 0.4126, 0.7855, 0.5986], ["La", 0.6822, 0.0259, 0.4905], ["O", 0.0653, 0.5972, 0.5359], ["O", 0.797, 0.4453, 0.4561], ["O", 0.6684, 0.3217, 0.7753], ["O", 0.2332, 0.0024, 0.1579], ["Al", 0.4172, 0.0684, 0.6544], ["Al", 0.4483, 0.1916, 0.4177], ["O", 0.2605, 0.8905, 0.7788], ["La", 0.615, 0.3689, 0.5629], ["O", 0.9757, 0.1575, 0.2769], ["O", 0.7869, 0.7427, 0.8193], ["O", 0.1262, 0.179, 0.5491], ["La", 0.9675, 0.5638, 0.3342], ["Al", 0.7313, 0.9373, 0.051], ["O", 0.671, 0.5503, 0.7512], ["Al", 0.6847, 0.444, 0.8669], ["Al", 0.0083, 0.0356, 0.9626], ["La", 0.9847, 0.3142, 0.1232], ["La", 0.1638, 0.8279, 0.1864], ["O", 0.3316, 0.1333, 0.7723], ["Al", 0.6572, 0.6806, 0.8374], ["O", 0.2993, 0.709, 0.333], ["O", 0.4059, 0.9853, 0.9435], ["La", 0.6547, 0.7083, 0.3738], ["La", 0.2108, 0.3438, 0.4454], ["Al", 0.7404, 0.4355, 0.2982], ["Al", 0.5298, 0.565, 0.0451], ["O", 0.0344, 0.38, 0.3582], ["O", 0.4007, 0.5826, 0.9656], ["O", 0.5553, 0.1288, 0.32], ["O", 0.9533, 0.9219, 0.8763], ["O", 0.1218, 0.9979, 0.3681], ["O", 0.0554, 0.3858, 0.9227], ["O", 0.8038, 0.8232, 0.1111], ["O", 0.461, 0.408, 0.704], ["O", 0.642, 0.6425, 0.9903], ["O", 0.7454, 0.2032, 0.5437], ["O", 0.9911, 0.5511, 0.7633], ["O", 0.538, 0.7527, 0.7915], ["O", 0.6565, 0.8257, 0.5625], ["O", 0.7749, 0.0657, 0.1267], ["La", 0.1943, 0.5194, 0.0006], ["O", 0.4226, 0.2225, 0.1159], ["O", 0.309, 0.9984, 0.5632], ["La", 0.0892, 0.7756, 0.7941], ["La", 0.4084, 0.5802, 0.6587], ["O", 0.0121, 0.9968, 0.1253], ["O", 0.3625, 0.8181, 0.1322], ["La", 0.9685, 0.8659, 0.4727], ["O", 0.2759, 0.5483, 0.4896], ["O", 0.2721, 0.3241, 0.9519], ["O", 0.7209, 0.9563, 0.8805], ["O", 0.5191, 0.9759, 0.7235], ["O", 0.5941, 0.148, 0.9149], ["O", 0.2174, 0.6112, 0.7613], ["O", 0.1716, 0.7332, 0.9894], ["Al", 0.4216, 0.7513, 0.2573], ["Al", 0.1221, 0.5322, 0.6678], ["O", 0.8488, 0.7106, 0.4398], ["O", 0.7719, 0.5662, 0.2356], ["La", 0.3705, 0.7725, 0.9292], ["O", 0.583, 0.9487, 0.0571], ["Al", 0.2824, 0.0224, 0.8658], ["O", 0.8171, 0.9969, 0.6602], ["Al", 0.9431, 0.4236, 0.8265], ["Al", 0.8331, 0.888, 0.7762], ["La", 0.6306, 0.2281, 0.1498], ["Al", 0.5617, 0.0035, 0.9019], ["O", 0.4225, 0.3342, 0.4445], ["O", 0.0147, 0.5481, 0.1202], ["O", 0.1647, 0.3925, 0.6542], ["O", 0.0782, 0.7267, 0.3443], ["Al", 0.5392, 0.835, 0.6588], ["O", 0.9321, 0.8002, 0.6676], ["O", 0.2723, 0.4211, 0.1912], ["La", 0.4244, 0.012, 0.1807], ["La", 0.1301, 0.2406, 0.7844], ["O", 0.5455, 0.5703, 0.4874]]}, "run_times": ["r²SCAN and HSE06 on the channel's crystal in our DFT code (8 atoms): 91 s on 16 vCPUs (AMD EPYC).", "melt, quench and vibrations of the glass with PET-MAD, 6 runs (105 atoms): 854 to 948 s each on 4 vCPUs (Intel Xeon).", "r²SCAN relaxation of the glass in our DFT code, 6 runs (105 atoms): 147 to 746 s each on 16 vCPUs (AMD EPYC, Intel Xeon).", "levels of the glass in our DFT code, once with HSE06 and twice with dielectric-dependent PBE0, 6 runs (105 atoms): 318 to 396 s each on 16 vCPUs (AMD EPYC, Intel Xeon).", "melt and quench of the insulator on the channel with PET-MAD, 10 runs (245 atoms): 863 to 1,622 s each on 16 vCPUs (AMD EPYC, Intel Xeon).", "r²SCAN relaxation of the stack in our DFT code, 10 runs (245 atoms): 279 to 621 s each on 16 vCPUs (AMD EPYC, Intel Xeon)."]}